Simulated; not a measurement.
{"series": "A molecule breaks one of a surface atom's bonds (the etchant: HF; the proton's relay: H₂O; the atom's end groups: F₃; the atom's bonds to the solid: 1; the earlier steps: 1 × HF; the kind of bond: one to the solid)", "what_changes": "the surface and its site", "about": "These values are gathered from the members' own records, and the series may have further members that aren't given here. A pair of members is compared in the methods that have both. The methods disagree on it if two put it in opposite orders, each by more than any stated margin, and it's otherwise too close to tell if one is within that margin. Signs are counted likewise. A percentage is null where the mean size is within the margin. Agreement between methods doesn't show that they're right.", "quantities": [{"quantity": "the barrier from the lowest earlier minimum on the surface to the saddle, in eV", "methods_and_checks": ["Plane-wave PAW DFT on slabs in the DFT code, with no zero-point terms. A learned potential proposed the structures, r²SCAN+rVV10 converged them, and any other method is a single point on those. Where 17 saddles from the same search were set against experiments, mostly for small molecules on silicon and metals, r²SCAN+rVV10's energy from the gas was off by 0.38 eV on average (70% of their mean size), and too low in 16. Against seven measured activation energies of eliminations from silanes, halodisilanes and germanes in the gas, r²SCAN+rVV10 with zero-point terms was off by 0.18 eV on average (8%), and missed our mark on the changes between like reactions (0.28 eV off, or about 100% of their mean size). On those molecules ωB97M-V (7%) and CCSD(T) (5%) met our marks. The highest step of one atom's removal didn't predict the measured activation energies of eight whole etches of Si and SiO₂, and missed our mark. Three of those, all by halogens or their atoms, had a stage for which no path to a stable product was found, and the other five were off by 0.8 eV on average (about 80%). RPBE has no dispersion term, so can put a state that dispersion binds, as it does a large adsorbed molecule, far too high. The methods' agreement is therefore also counted without it. A value “on a cluster” is a hybrid's on the slab, corrected to the named method on a cluster that is cut from it, and so isn't independent of that hybrid's."], "members": [{"member": "amorphous SiO₂ with 4.1 OH per nm²; site 2; (*O)SiF₃; bond to *O (a back bond)", "note": "Its own record lists a doubt.", "r²SCAN+rVV10": 0.34, "CCSD(T) on a cluster": 0.53, "HSE06-D3(BJ)": 0.52, "rev-vdW-DF2": 0.41, "RPBE": 0.88, "ωB97M-V": 0.39}, {"member": "α-quartz SiO₂(0001) with 9.7 geminal silanols per nm²; site 1; (*O)SiF₃; bond to *O (a back bond)", "note": "Its own record lists a doubt.", "r²SCAN+rVV10": 1.1, "CCSD(T) on a cluster": 1.14, "HSE06-D3(BJ)": 1.27, "rev-vdW-DF2": 1.22, "RPBE": 1.89, "ωB97M-V": 1.09}], "agreement": {"margin": 0.03, "all methods but CCSD(T) on a cluster and RPBE": {"on_each_member's_sign": {"agree": 2, "disagree": 0}, "on_each_pair's_order": {"agree": 1, "disagree": 0}}, "all methods": {"on_each_member's_sign": {"agree": 2, "disagree": 0}, "on_each_pair's_order": {"agree": 1, "disagree": 0}}, "HSE06-D3(BJ) against r²SCAN+rVV10": {"on_each_member's_sign": {"agree": 2, "disagree": 0}, "on_each_pair's_order": {"agree": 1, "disagree": 0}, "mean_difference": 0.175, "mean_absolute_difference_as_percent_of_the_mean_size": 24.3, "mean_absolute_difference_in_changes_between_members_as_percent_of_their_mean_size": 1.3}, "rev-vdW-DF2 against r²SCAN+rVV10": {"on_each_member's_sign": {"agree": 2, "disagree": 0}, "on_each_pair's_order": {"agree": 1, "disagree": 0}, "mean_difference": 0.095, "mean_absolute_difference_as_percent_of_the_mean_size": 13.2, "mean_absolute_difference_in_changes_between_members_as_percent_of_their_mean_size": 6.6}, "ωB97M-V against r²SCAN+rVV10": {"on_each_member's_sign": {"agree": 2, "disagree": 0}, "on_each_pair's_order": {"agree": 1, "disagree": 0}, "mean_difference": 0.02, "mean_absolute_difference_as_percent_of_the_mean_size": 4.2, "mean_absolute_difference_in_changes_between_members_as_percent_of_their_mean_size": 7.9}, "CCSD(T) on a cluster against r²SCAN+rVV10": {"on_each_member's_sign": {"agree": 2, "disagree": 0}, "on_each_pair's_order": {"agree": 1, "disagree": 0}, "mean_difference": 0.115, "mean_absolute_difference_as_percent_of_the_mean_size": 16.0, "mean_absolute_difference_in_changes_between_members_as_percent_of_their_mean_size": 19.7}, "RPBE against r²SCAN+rVV10": {"on_each_member's_sign": {"agree": 2, "disagree": 0}, "on_each_pair's_order": {"agree": 1, "disagree": 0}, "mean_difference": 0.665, "mean_absolute_difference_as_percent_of_the_mean_size": 92.4, "mean_absolute_difference_in_changes_between_members_as_percent_of_their_mean_size": 32.9}}}, {"quantity": "the largest rise on the whole way from the reactants to the products, any desorption included, in eV", "methods_and_checks": ["Plane-wave PAW DFT on slabs in the DFT code, with no zero-point terms. A learned potential proposed the structures, r²SCAN+rVV10 converged them, and any other method is a single point on those. Where 17 saddles from the same search were set against experiments, mostly for small molecules on silicon and metals, r²SCAN+rVV10's energy from the gas was off by 0.38 eV on average (70% of their mean size), and too low in 16. Against seven measured activation energies of eliminations from silanes, halodisilanes and germanes in the gas, r²SCAN+rVV10 with zero-point terms was off by 0.18 eV on average (8%), and missed our mark on the changes between like reactions (0.28 eV off, or about 100% of their mean size). On those molecules ωB97M-V (7%) and CCSD(T) (5%) met our marks. The highest step of one atom's removal didn't predict the measured activation energies of eight whole etches of Si and SiO₂, and missed our mark. Three of those, all by halogens or their atoms, had a stage for which no path to a stable product was found, and the other five were off by 0.8 eV on average (about 80%). RPBE has no dispersion term, so can put a state that dispersion binds, as it does a large adsorbed molecule, far too high. The methods' agreement is therefore also counted without it. A value “on a cluster” is a hybrid's on the slab, corrected to the named method on a cluster that is cut from it, and so isn't independent of that hybrid's."], "members": [{"member": "amorphous SiO₂ with 4.1 OH per nm²; site 2; (*O)SiF₃; bond to *O (a back bond)", "note": "Its own record lists a doubt. It includes the relay's own desorption.", "r²SCAN+rVV10": 1.27, "CCSD(T) on a cluster": 1.07, "HSE06-D3(BJ)": 1.23, "rev-vdW-DF2": 1.09, "RPBE": 0.88, "ωB97M-V": 1.13}, {"member": "α-quartz SiO₂(0001) with 9.7 geminal silanols per nm²; site 1; (*O)SiF₃; bond to *O (a back bond)", "note": "Its own record lists a doubt. It includes the relay's own desorption.", "r²SCAN+rVV10": 1.21, "CCSD(T) on a cluster": 1.14, "HSE06-D3(BJ)": 1.27, "rev-vdW-DF2": 1.22, "RPBE": 1.89, "ωB97M-V": 1.09}], "agreement": {"margin": 0.03, "all methods but CCSD(T) on a cluster and RPBE": {"on_each_member's_sign": {"agree": 2, "disagree": 0}, "on_each_pair's_order": {"agree": 0, "disagree": 1}}, "all methods": {"on_each_member's_sign": {"agree": 2, "disagree": 0}, "on_each_pair's_order": {"agree": 0, "disagree": 1}}, "HSE06-D3(BJ) against r²SCAN+rVV10": {"on_each_member's_sign": {"agree": 2, "disagree": 0}, "on_each_pair's_order": {"agree": 0, "disagree": 1}, "mean_difference": 0.01, "mean_absolute_difference_as_percent_of_the_mean_size": 4.0, "mean_absolute_difference_in_changes_between_members_as_percent_of_their_mean_size": 166.7}, "rev-vdW-DF2 against r²SCAN+rVV10": {"on_each_member's_sign": {"agree": 2, "disagree": 0}, "on_each_pair's_order": {"agree": 0, "disagree": 1}, "mean_difference": -0.085, "mean_absolute_difference_as_percent_of_the_mean_size": 7.7, "mean_absolute_difference_in_changes_between_members_as_percent_of_their_mean_size": 316.7}, "ωB97M-V against r²SCAN+rVV10": {"on_each_member's_sign": {"agree": 2, "disagree": 0}, "on_each_pair's_order": {"agree": 1, "disagree": 0}, "mean_difference": -0.13, "mean_absolute_difference_as_percent_of_the_mean_size": 10.5, "mean_absolute_difference_in_changes_between_members_as_percent_of_their_mean_size": 33.3}, "CCSD(T) on a cluster against r²SCAN+rVV10": {"on_each_member's_sign": {"agree": 2, "disagree": 0}, "on_each_pair's_order": {"agree": 0, "disagree": 1}, "mean_difference": -0.135, "mean_absolute_difference_as_percent_of_the_mean_size": 10.9, "mean_absolute_difference_in_changes_between_members_as_percent_of_their_mean_size": 216.7}, "RPBE against r²SCAN+rVV10": {"on_each_member's_sign": {"agree": 2, "disagree": 0}, "on_each_pair's_order": {"agree": 0, "disagree": 1}, "mean_difference": 0.145, "mean_absolute_difference_as_percent_of_the_mean_size": 43.1, "mean_absolute_difference_in_changes_between_members_as_percent_of_their_mean_size": 1783.3}}}, {"quantity": "the saddle's energy from the gas, in eV", "methods_and_checks": ["Plane-wave PAW DFT on slabs in the DFT code, with no zero-point terms. A learned potential proposed the structures, r²SCAN+rVV10 converged them, and any other method is a single point on those. Where 17 saddles from the same search were set against experiments, mostly for small molecules on silicon and metals, r²SCAN+rVV10's energy from the gas was off by 0.38 eV on average (70% of their mean size), and too low in 16. Against seven measured activation energies of eliminations from silanes, halodisilanes and germanes in the gas, r²SCAN+rVV10 with zero-point terms was off by 0.18 eV on average (8%), and missed our mark on the changes between like reactions (0.28 eV off, or about 100% of their mean size). On those molecules ωB97M-V (7%) and CCSD(T) (5%) met our marks. The highest step of one atom's removal didn't predict the measured activation energies of eight whole etches of Si and SiO₂, and missed our mark. Three of those, all by halogens or their atoms, had a stage for which no path to a stable product was found, and the other five were off by 0.8 eV on average (about 80%). RPBE has no dispersion term, so can put a state that dispersion binds, as it does a large adsorbed molecule, far too high. The methods' agreement is therefore also counted without it. A value “on a cluster” is a hybrid's on the slab, corrected to the named method on a cluster that is cut from it, and so isn't independent of that hybrid's."], "members": [{"member": "amorphous SiO₂ with 4.1 OH per nm²; site 2; (*O)SiF₃; bond to *O (a back bond)", "note": "Its own record lists a doubt.", "r²SCAN+rVV10": -1.05, "CCSD(T) on a cluster": -0.62, "HSE06-D3(BJ)": -0.79, "rev-vdW-DF2": -0.87, "RPBE": 0.11, "ωB97M-V": -0.82}, {"member": "α-quartz SiO₂(0001) with 9.7 geminal silanols per nm²; site 1; (*O)SiF₃; bond to *O (a back bond)", "note": "Its own record lists a doubt.", "r²SCAN+rVV10": -0.29, "CCSD(T) on a cluster": 0.15, "HSE06-D3(BJ)": 0.04, "rev-vdW-DF2": -0.02, "RPBE": 1.19, "ωB97M-V": -0.02}], "agreement": {"margin": 0.03, "all methods but CCSD(T) on a cluster and RPBE": {"on_each_member's_sign": {"agree": 1, "disagree": 1}, "on_each_pair's_order": {"agree": 1, "disagree": 0}}, "all methods": {"on_each_member's_sign": {"agree": 0, "disagree": 2}, "on_each_pair's_order": {"agree": 1, "disagree": 0}}, "HSE06-D3(BJ) against r²SCAN+rVV10": {"on_each_member's_sign": {"agree": 1, "disagree": 1}, "on_each_pair's_order": {"agree": 1, "disagree": 0}, "mean_difference": 0.295, "mean_absolute_difference_as_percent_of_the_mean_size": 44.0, "mean_absolute_difference_in_changes_between_members_as_percent_of_their_mean_size": 9.2}, "rev-vdW-DF2 against r²SCAN+rVV10": {"on_each_member's_sign": {"agree": 1, "disagree": 0, "too_close_to_tell": 1}, "on_each_pair's_order": {"agree": 1, "disagree": 0}, "mean_difference": 0.225, "mean_absolute_difference_as_percent_of_the_mean_size": 33.6, "mean_absolute_difference_in_changes_between_members_as_percent_of_their_mean_size": 11.8}, "ωB97M-V against r²SCAN+rVV10": {"on_each_member's_sign": {"agree": 1, "disagree": 0, "too_close_to_tell": 1}, "on_each_pair's_order": {"agree": 1, "disagree": 0}, "mean_difference": 0.25, "mean_absolute_difference_as_percent_of_the_mean_size": 37.3, "mean_absolute_difference_in_changes_between_members_as_percent_of_their_mean_size": 5.3}, "CCSD(T) on a cluster against r²SCAN+rVV10": {"on_each_member's_sign": {"agree": 1, "disagree": 1}, "on_each_pair's_order": {"agree": 1, "disagree": 0}, "mean_difference": 0.435, "mean_absolute_difference_as_percent_of_the_mean_size": 64.9, "mean_absolute_difference_in_changes_between_members_as_percent_of_their_mean_size": 1.3}, "RPBE against r²SCAN+rVV10": {"on_each_member's_sign": {"agree": 0, "disagree": 2}, "on_each_pair's_order": {"agree": 1, "disagree": 0}, "mean_difference": 1.32, "mean_absolute_difference_as_percent_of_the_mean_size": 197.0, "mean_absolute_difference_in_changes_between_members_as_percent_of_their_mean_size": 42.1}}}, {"quantity": "the adsorption energy, in eV", "methods_and_checks": ["Plane-wave PAW DFT on slabs in the DFT code, with no zero-point terms. A learned potential proposed the structures, r²SCAN+rVV10 converged them, and any other method is a single point on those. Where 17 saddles from the same search were set against experiments, mostly for small molecules on silicon and metals, r²SCAN+rVV10's energy from the gas was off by 0.38 eV on average (70% of their mean size), and too low in 16. Against seven measured activation energies of eliminations from silanes, halodisilanes and germanes in the gas, r²SCAN+rVV10 with zero-point terms was off by 0.18 eV on average (8%), and missed our mark on the changes between like reactions (0.28 eV off, or about 100% of their mean size). On those molecules ωB97M-V (7%) and CCSD(T) (5%) met our marks. The highest step of one atom's removal didn't predict the measured activation energies of eight whole etches of Si and SiO₂, and missed our mark. Three of those, all by halogens or their atoms, had a stage for which no path to a stable product was found, and the other five were off by 0.8 eV on average (about 80%). RPBE has no dispersion term, so can put a state that dispersion binds, as it does a large adsorbed molecule, far too high. The methods' agreement is therefore also counted without it. A value “on a cluster” is a hybrid's on the slab, corrected to the named method on a cluster that is cut from it, and so isn't independent of that hybrid's."], "members": [{"member": "amorphous SiO₂ with 4.1 OH per nm²; site 2; (*O)SiF₃; bond to *O (a back bond)", "note": "Its own record lists a doubt.", "r²SCAN+rVV10": -1.4, "CCSD(T) on a cluster": -1.15, "HSE06-D3(BJ)": -1.31, "rev-vdW-DF2": -1.28, "RPBE": -0.77, "ωB97M-V": -1.21}, {"member": "α-quartz SiO₂(0001) with 9.7 geminal silanols per nm²; site 1; (*O)SiF₃; bond to *O (a back bond)", "note": "Its own record lists a doubt.", "r²SCAN+rVV10": -1.2, "CCSD(T) on a cluster": -0.99, "HSE06-D3(BJ)": -1.1, "rev-vdW-DF2": -1.09, "RPBE": -0.7, "ωB97M-V": -1.01}], "agreement": {"margin": 0.03, "all methods but CCSD(T) on a cluster and RPBE": {"on_each_member's_sign": {"agree": 2, "disagree": 0}, "on_each_pair's_order": {"agree": 1, "disagree": 0}}, "all methods": {"on_each_member's_sign": {"agree": 2, "disagree": 0}, "on_each_pair's_order": {"agree": 1, "disagree": 0}}, "HSE06-D3(BJ) against r²SCAN+rVV10": {"on_each_member's_sign": {"agree": 2, "disagree": 0}, "on_each_pair's_order": {"agree": 1, "disagree": 0}, "mean_difference": 0.095, "mean_absolute_difference_as_percent_of_the_mean_size": 7.3, "mean_absolute_difference_in_changes_between_members_as_percent_of_their_mean_size": 5.0}, "rev-vdW-DF2 against r²SCAN+rVV10": {"on_each_member's_sign": {"agree": 2, "disagree": 0}, "on_each_pair's_order": {"agree": 1, "disagree": 0}, "mean_difference": 0.115, "mean_absolute_difference_as_percent_of_the_mean_size": 8.8, "mean_absolute_difference_in_changes_between_members_as_percent_of_their_mean_size": 5.0}, "ωB97M-V against r²SCAN+rVV10": {"on_each_member's_sign": {"agree": 2, "disagree": 0}, "on_each_pair's_order": {"agree": 1, "disagree": 0}, "mean_difference": 0.19, "mean_absolute_difference_as_percent_of_the_mean_size": 14.6, "mean_absolute_difference_in_changes_between_members_as_percent_of_their_mean_size": 0.0}, "CCSD(T) on a cluster against r²SCAN+rVV10": {"on_each_member's_sign": {"agree": 2, "disagree": 0}, "on_each_pair's_order": {"agree": 1, "disagree": 0}, "mean_difference": 0.23, "mean_absolute_difference_as_percent_of_the_mean_size": 17.7, "mean_absolute_difference_in_changes_between_members_as_percent_of_their_mean_size": 20.0}, "RPBE against r²SCAN+rVV10": {"on_each_member's_sign": {"agree": 2, "disagree": 0}, "on_each_pair's_order": {"agree": 1, "disagree": 0}, "mean_difference": 0.565, "mean_absolute_difference_as_percent_of_the_mean_size": 43.5, "mean_absolute_difference_in_changes_between_members_as_percent_of_their_mean_size": 65.0}}}, {"quantity": "the reaction energy, in eV", "methods_and_checks": ["Plane-wave PAW DFT on slabs in the DFT code, with no zero-point terms. A learned potential proposed the structures, r²SCAN+rVV10 converged them, and any other method is a single point on those. Where 17 saddles from the same search were set against experiments, mostly for small molecules on silicon and metals, r²SCAN+rVV10's energy from the gas was off by 0.38 eV on average (70% of their mean size), and too low in 16. Against seven measured activation energies of eliminations from silanes, halodisilanes and germanes in the gas, r²SCAN+rVV10 with zero-point terms was off by 0.18 eV on average (8%), and missed our mark on the changes between like reactions (0.28 eV off, or about 100% of their mean size). On those molecules ωB97M-V (7%) and CCSD(T) (5%) met our marks. The highest step of one atom's removal didn't predict the measured activation energies of eight whole etches of Si and SiO₂, and missed our mark. Three of those, all by halogens or their atoms, had a stage for which no path to a stable product was found, and the other five were off by 0.8 eV on average (about 80%). RPBE has no dispersion term, so can put a state that dispersion binds, as it does a large adsorbed molecule, far too high. The methods' agreement is therefore also counted without it. A value “on a cluster” is a hybrid's on the slab, corrected to the named method on a cluster that is cut from it, and so isn't independent of that hybrid's."], "members": [{"member": "amorphous SiO₂ with 4.1 OH per nm²; site 2; (*O)SiF₃; bond to *O (a back bond)", "note": "Its own record lists a doubt.", "r²SCAN+rVV10": -0.12, "CCSD(T) on a cluster": -0.08, "HSE06-D3(BJ)": -0.08, "rev-vdW-DF2": -0.19, "RPBE": -0.49, "ωB97M-V": -0.08}, {"member": "α-quartz SiO₂(0001) with 9.7 geminal silanols per nm²; site 1; (*O)SiF₃; bond to *O (a back bond)", "note": "Its own record lists a doubt.", "r²SCAN+rVV10": -0.22, "CCSD(T) on a cluster": -0.23, "HSE06-D3(BJ)": -0.24, "rev-vdW-DF2": -0.38, "RPBE": -1.08, "ωB97M-V": -0.17}], "agreement": {"margin": 0.03, "all methods but CCSD(T) on a cluster and RPBE": {"on_each_member's_sign": {"agree": 2, "disagree": 0}, "on_each_pair's_order": {"agree": 1, "disagree": 0}}, "all methods": {"on_each_member's_sign": {"agree": 2, "disagree": 0}, "on_each_pair's_order": {"agree": 1, "disagree": 0}}, "HSE06-D3(BJ) against r²SCAN+rVV10": {"on_each_member's_sign": {"agree": 2, "disagree": 0}, "on_each_pair's_order": {"agree": 1, "disagree": 0}, "mean_difference": 0.01, "mean_absolute_difference_as_percent_of_the_mean_size": 17.6, "mean_absolute_difference_in_changes_between_members_as_percent_of_their_mean_size": 60.0}, "rev-vdW-DF2 against r²SCAN+rVV10": {"on_each_member's_sign": {"agree": 2, "disagree": 0}, "on_each_pair's_order": {"agree": 1, "disagree": 0}, "mean_difference": -0.115, "mean_absolute_difference_as_percent_of_the_mean_size": 67.6, "mean_absolute_difference_in_changes_between_members_as_percent_of_their_mean_size": 90.0}, "ωB97M-V against r²SCAN+rVV10": {"on_each_member's_sign": {"agree": 2, "disagree": 0}, "on_each_pair's_order": {"agree": 1, "disagree": 0}, "mean_difference": 0.045, "mean_absolute_difference_as_percent_of_the_mean_size": 26.5, "mean_absolute_difference_in_changes_between_members_as_percent_of_their_mean_size": 10.0}, "CCSD(T) on a cluster against r²SCAN+rVV10": {"on_each_member's_sign": {"agree": 2, "disagree": 0}, "on_each_pair's_order": {"agree": 1, "disagree": 0}, "mean_difference": 0.015, "mean_absolute_difference_as_percent_of_the_mean_size": 14.7, "mean_absolute_difference_in_changes_between_members_as_percent_of_their_mean_size": 50.0}, "RPBE against r²SCAN+rVV10": {"on_each_member's_sign": {"agree": 2, "disagree": 0}, "on_each_pair's_order": {"agree": 1, "disagree": 0}, "mean_difference": -0.615, "mean_absolute_difference_as_percent_of_the_mean_size": 361.8, "mean_absolute_difference_in_changes_between_members_as_percent_of_their_mean_size": 490.0}}}]}